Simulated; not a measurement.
{"formula": "V12Ge3Si", "space_group": "Pmmm", "property": "orbital make-up of the electronic states", "method": {"name": "r²SCAN, with Löwdin's projections of the states", "program": "our DFT code", "known_error": "In our tests on 61 crystals, our DFT code and VASP agreed within 0.05 eV on a centre and 1 point on a share nine times in ten, but another choice of orbitals often changes a share by 10 to 60% of itself, and typically moves a centre by 0.1 eV, or by 0.3 for an early metal's d and 0.7 for a metal's p."}, "notes": ["Our DFT code projects the states on free atoms' orbitals, made orthogonal by Löwdin's method, and our own script averages over energy, so counts and shares are approximate.", "A shell's centre is the mean energy of the middle 80% of its filled states, over all its element's atoms, and its marks are the means around their 10% and 90% points. Its count includes its share of the bonds, so a formally empty shell has one too.", "Energies are from the Fermi level, and states are counted down to −17 eV. A shell may have gaps between its marks, so its centre is a mean and needn't be a level. Weight in a distant band can pull a mark far out, and the centre too.", "Densities of states are of both spins, and are converged to about 5%, except beside narrow peaks and in dips. Those at the Fermi level are averaged over about 0.1 eV, so beside a steep edge they take in its tail.", "The rest of the states lies in shells that aren't named, such as most elements' outer s, or in no orbital, as between the atoms. Most metals' empty p shells aren't projected on, so their neighbours' counts and shares take in part of that weight."], "caution": "The crystal's structure or ground state is in some doubt; see the notes after the results.", "structure": {"cell": {"a": 4.72, "b": 4.72, "c": 9.445}, "sites": [["V", "2i", 0.2485, 0, 0], ["V", "2j", 0.2573, 0, 0.5], ["V", "2r", 0, 0.5, 0.1247], ["V", "2r", 0, 0.5, 0.378], ["V", "4v", 0.5, 0.2534, 0.2539], ["Ge", "1f", 0.5, 0.5, 0], ["Ge", "2q", 0, 0, 0.2504], ["Si", "1h", 0.5, 0.5, 0.5]], "relaxed_in": "r²SCAN", "starting_structure": "a calculated one from the Alexandria database"}, "values": {"filled_shells": {"V 3d": {"electrons_per_atom": 4.0, "centre_eV": -1.5, "lower_mark_eV": -3.8, "upper_mark_eV": -0.2}, "Ge 4s": {"electrons_per_atom": 1.3, "centre_eV": -9.61, "lower_mark_eV": -10.3, "upper_mark_eV": -7.0}, "Ge 4p": {"electrons_per_atom": 3.3, "centre_eV": -3.61, "lower_mark_eV": -5.2, "upper_mark_eV": -1.5}, "Si 3p": {"electrons_per_atom": 3.2, "centre_eV": -3.54, "lower_mark_eV": -5.2, "upper_mark_eV": -1.5}}, "states_at_the_fermi_level_per_eV_per_atom": 1.2, "mean_states_per_eV_per_atom_in_ranges_from_the_fermi_level": {"−1.5 to 0 eV": 1.17, "−0.3 to 0 eV": 1.55, "0 to 0.3 eV": 0.84, "0 to 1.5 eV": 0.62}, "shares_at_the_fermi_level_percent": {"V 3d": 89, "Ge 4p": 3, "Si 3p": 1, "the rest": 7}, "states_at_the_fermi_level_per_eV_per_atom_of_its_element": {"V 3d": 1.42, "Ge 4s": 0.015, "Ge 4p": 0.17, "Si 3p": 0.18}}, "ground_state": {"method": "r²SCAN", "program": "our DFT code", "energy_above_hull_meV_per_atom": 0, "magnetic_order": "ferromagnetic", "kind_of_order_is_decided_in_this_method": false}, "notes_on_the_results": {"notes": ["Within 1.5 eV of the Fermi level the density of states, per eV and atom and averaged over about 0.1 eV, is highest (1.65) at −0.20 eV. It stays above half of that from −2.12 to +0.18 eV, which reaches beyond those 1.5 eV. Within 1.5 eV of the Fermi level it is lowest (0.37) at +0.45 eV.", "The remaining notes are on the crystal's structure and ground state.", "The magnetic order is undecided, since the lowest states are too close to rank with confidence. DFT often gives a metal weak moments that the real one lacks, so this one's may not be real."]}, "run_times": {"this_property": ["Our DFT code, r²SCAN single point with density of states (16 atoms, 256 k-points, 1,372-point k-mesh for the density of states, spin-polarised): 2.1 min on 16 vCPUs (AMD EPYC)."]}}